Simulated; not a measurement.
{"formula": "SrY2IrO6", "space_group": "P2_1/c", "property": "band gap", "method": {"name": "HSE06, without phonons or spin–orbit coupling", "program": "The DFT code (and the DFT code for the ground state's spin–orbit coupling)", "known_error": "In our one test on a magnet of a 4d or 5d metal HSE06's gap was about 2 eV wider than the measured one, and in 44 magnetic insulators of 3d metals it missed by 0.7 eV on average."}, "notes": ["Whether the gap is direct is judged in the zone of the magnetic cell, which is twice as large as the crystal's primitive cell and folds its bands.", "Spin–orbit coupling, which is left out, may change this gap.", "An atomic sphere holds only a third to three quarters of a 4d or 5d ion's spin.", "The remaining notes are on the crystal's structure and ground state.", "The magnetic orders were compared without spin–orbit coupling, which is strong on Ir, and can change which is lowest.", "r²SCAN can choose the wrong magnetic order, or give one to a crystal that really has none."], "caution": "Some of these results are doubtful; see the notes after them.", "structure": {"cell": {"a": 5.515, "b": 5.986, "c": 10, "beta": 123.61}, "sites": [["Y", "4e", 0.213, 0.0373, 0.7203], ["Sr", "2a", 0, 0, 0], ["Ir", "2d", 0.5, 0, 0.5], ["O", "4e", 0.162, 0.1533, 0.4772], ["O", "4e", 0.2251, 0.7359, 0.3835], ["O", "4e", 0.4295, 0.1246, 0.2865]], "relaxed_in": "r²SCAN", "starting_structure": "a guess, made by putting other elements into a known structure and scaling its cell"}, "values": {"band_gap_eV": 1.76, "gap_type": "direct", "least_direct_gap_eV": 1.76, "band_gap_with_spin_orbit_eV": null, "sizes_of_the_largest_moments_within_atomic_spheres_μB": {"Ir": 0.52}}, "ground_state": {"method": "r²SCAN", "program": "The DFT code, and the DFT code for spin–orbit coupling, in r²SCAN's locally collinear form", "energy_above_hull_meV_per_atom": 155, "band_gap_eV": 0.43, "band_gap_with_spin_orbit_eV": 0.58, "magnetic_order": "antiferromagnetic"}, "notes_on_the_results": {"notes": ["HSE06 can hold up moments and open a false gap in a compound of a 4d or 5d metal that is really a metal, as many ruthenates and molybdates are.", "HSE06 with spin–orbit coupling isn't set up here for magnets. The change that the coupling makes in r²SCAN would leave a gap of 1.91 eV, but what it does to this partly filled shell there needn't hold in HSE06.", "The remaining notes are on the crystal's structure and ground state.", "The crystal's relaxation moved far from the starting structure.", "Spin–orbit coupling takes the ground state's largest spin moment from 0.48 to 0.11 μB.", "The two runs' gaps are 0.60 eV with the coupling and 0.45 eV without it, and the gap that is given adds that change to the ground state's own. With the coupling, single spins ended up to 24° from their starting order and axis, so its changes include that.", "With spin–orbit coupling, Ir's spin density can point many ways within each atom, and r²SCAN has no unique form for that. The run with it takes the locally collinear form, which follows the spin's direction at each point. The gap and Ir's spin can depend strongly on that choice, and on the code. The projected form, which is the DFT code's default and takes only the spin along one axis, tends to give narrower gaps, and the multicollinear form wider ones. None is known to be the most accurate."]}, "run_times": {"this_property": ["HSE06 single point with band energies (40 atoms, 18 k-points, bands at 6 k-points, spin-polarised): 1.9 min on 32 vCPUs (AMD EPYC)."]}}